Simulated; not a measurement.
{"formula": "BiTh2N2", "space_group": "I4/mmm", "property": "optical response and colour of a metal", "method": {"name": "r²SCAN", "program": "dft", "known_error": "In our tests on 21 metals, its reflectance near 633 nm missed the measured one by 4 percentage points in the median, but by 19 to 28 in copper, TiN and AuAl₂, and in an earlier test by 38 in VN."}, "notes": ["The spectrum is that of independent particles, without local fields or spin–orbit coupling. The free electrons' damping isn't calculated, but taken as 0.1 eV. The transitions between bands are smeared by 0.1 eV, and their lifetimes, which would smooth peaks and dips, are left out.", "A reflectance is a flat surface's at normal incidence, and the colour is that of its mirror reflection in daylight. They and ε are means over polarisations. The film is free-standing and has that mean ε, and the sunlight is AM1.5G. The sphere is far smaller than the wavelength, and a value for a range is a mean over photon energy. The dip is the lowest clear local minimum from 390 to 750 nm, and its place is only rough.", "The lowest plasmon is taken as the first energy at which ε₁ rises through zero with an ε₂ under 2, or under 5 if that zero is sharp. The strongest peak of energy loss can lie far higher."], "structure": {"cell": {"a": 4.071, "c": 14.131}, "sites": [["Bi", "2a", 0, 0, 0], ["Th", "4e", 0, 0, 0.3313], ["N", "4d", 0, 0.5, 0.25]], "relaxed_in": "r²SCAN", "starting_structure": "a measured one from the Crystallography Open Database"}, "values": {"unscreened_plasma_energy_of_free_electrons_eV": 4.02, "least_unscreened_plasma_energy_over_polarisations_eV": 0.29, "polarisation_of_plasmon_and_onset": "across c", "lowest_plasmon_eV": 1.71, "interband_onset_eV": null, "width_of_clear_window_above_plasmon_eV": 0.66, "reflectance_percent": {"450 nm": 30, "550 nm": 21, "633 nm": 15, "650 nm": 14}, "permittivity_at_633_nm": {"ε1": 5.8, "ε2": 1.0}, "dip_in_reflectance": {"wavelength_nm": 680, "reflectance_percent": 14}, "interband_ε2": {"0.5 eV": 8.3, "0.75 eV": 1.9, "1 eV": 0.9, "1.25 eV": 0.61, "1.5 eV": 0.42, "2 eV": 0.8, "3 eV": 5.5, "5 eV": 8.2}, "colour_CIELAB": {"L*": 53, "a*": -3, "b*": -15, "C*": 16}, "sunlight_absorbed_by_an_opaque_piece_percent": 57, "daylight_through_a_10_nm_film_percent": 79, "width_of_hyperbolic_range_eV": 1.33, "absorption_of_a_small_sphere_in_water_um2_per_um3": {"400 to 700 nm": 4.0, "700 to 1350 nm": 19}, "mean_interband_ε2_from_800_to_2500_nm": 1.6}, "ground_state": {"method": "r²SCAN", "program": "dft", "energy_above_hull_meV_per_atom": 0, "magnetic_order": "none"}, "notes_on_the_results": {"notes": ["The free electrons' plasma energy is 4.02 eV (4.9 across c and 0.3 along c). The plasmon is given for light polarised across c, where the crystal conducts best. With the transitions between bands, the lowest plasmon lies at 1.71 eV, where that polarisation's ε₁ rises through zero and ε₂, with the free electrons' part, is 1.1. By axis, the lowest plasmons are: 1.71 eV across c and none under 8 eV (a zero at 4.20 eV is too damped) along c.", "Up to 8 eV, the mean ε₂ of the transitions between bands has a local peak of 15 at 3.9 eV. For light polarised across c, the ε₂ of the transitions between bands is already over 1 at 0.3 eV, the lowest energy that is looked at, so no onset is given. But it falls under 1 higher up. Counting only energies below 5 eV, it stays there longest from 1.11 eV, and that stretch ends at 2.37 eV. It stays under 1 from the plasmon up to 2.37 eV, which is a clear window of 0.66 eV.", "At 633 nm, by axis, ε is 2.4 + 1.2i across c and 13 + 0.74i along c. Depending on the polarisation, it reflects 7% across c and 31% along c, a contrast of 24 points.", "Between 0.5 and 5 eV, a small sphere of it in water absorbs with its most prominent peak at 1.49 eV, where its cross-section for each volume is 85 μm² per μm³ and ε is −3.5 + 1.2i for the polarisation that absorbs most. The sphere's plasmon needs ε₁ near −3.5 and a small ε₂.", "From 0.3 eV, the lowest energy that is looked at, to 1.63 eV the crystal is hyperbolic: ε₁ is negative for one polarisation and positive for another, and in both larger in size than ε₂. The loss matters least at 0.96 eV, where ε is −21 + 4.1i across c and 10 + 0.25i along c. Its upper end is set by the negative ε₁, and just beyond it ε is −0.98 + 1.0i across c."]}, "run_times": {"this_property": ["r²SCAN single point with independent-particle optics (5 atoms, 512 k-points, 58 empty bands): 12 min on 4 vCPUs (AMD EPYC)."]}}